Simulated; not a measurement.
{"formula": "Rb2TiO3", "space_group": "Cmce", "property": "phonon spectrum", "method": {"name": "harmonic phonons by finite displacements in r²SCAN", "program": "The DFT code for the forces and phonopy 4.13 for the interpolation, with our own scripts for the force constants and sums", "known_error": "In our tests of r²SCAN on insulators without moments, the highest optical frequency at Γ, without any longitudinal shift, was typically 1.3% from the measured one (91 crystals) and the entropy at 298 K 1.2% (62), with nine in ten within about 6 and 4%, but one soft polar mode was 30% too low."}, "notes": ["The force constants are from frozen waves at 6 distinct wavevectors, on a superlattice that is at least 12 Å across.", "The LO–TO splitting is from Born charges and ε∞ found by perturbation theory with r²SCAN.", "The optical frequencies at Γ are without the shift of the longitudinal modes.", "The sums over the modes are given whether or not the crystal survives to each temperature, and leave out anharmonicity and thermal expansion.", "An instability between the calculated wavevectors could be missed, as could a weak one to a uniform strain.", "The Debye temperature is that of a Debye spectrum with the same mean frequency, and can lie far from the usual one, which rests on the sound waves.", "The dispersion's lines are in the reciprocal axes of the conventional cell, and run from Γ up to the wave that doubles the primitive cell. A point with * is interpolated, which is least sure for the lowest branches, and can make a real mode imaginary. At ζ = 0 the longitudinal modes have their shift for that direction.", "Wavevectors q are in the reciprocal axes of the conventional cell. After ≡ comes the shortest equivalent one.", "The remaining notes are on the crystal's structure and ground state.", "A real form can lie above another if it is made at high pressure or temperature. DFT can also misrank two forms, as r²SCAN puts rutile above anatase, and hcp Co above bcc.", "In a wide-gap oxide of Ti, V, Nb, Ta, Mo or W, the gap in r²SCAN is typically 0 to 15% below the measured edge of absorption, by our tests."], "structure": {"cell": {"a": 6.008, "b": 11.936, "c": 13.338}, "sites": [["Rb", "8f", 0, 0.0578, 0.1368], ["Rb", "8f", 0, 0.131, 0.5738], ["Ti", "8f", 0, 0.2456, 0.33], ["O", "8e", 0.25, 0.2775, 0.25], ["O", "8f", 0, 0.1018, 0.362], ["O", "8f", 0, 0.1684, 0.9378]], "relaxed_in": "r²SCAN", "starting_structure": "a calculated one from the Materials Project"}, "values": {"has_imaginary_modes": false, "highest_frequency_cm-1": 860, "optical_frequencies_at_gamma_cm-1": [40, 44, 47, 49, 50, 56, 60, 68, 71, 75, 77, 81, 84, 85, 85, 89, 91, 92, 93, 99, 100, 100, 106, 109, 112, 114, 116, 123, 130, 137, 141, 145, 154, 167, 167, 182, 201, 206, 208, 243, 244, 248, 263, 299, 300, 308, 309, 319, 324, 326, 328, 334, 339, 422, 424, 476, 478, 667, 667, 725, 750, 753, 755, 767, 800, 815, 823, 844, 858], "highest_longitudinal_frequency_at_gamma_cm-1": 860, "frequencies_at_zone_boundary_cm-1": {"q = (0, 0, 1/2)": [23, 23, 25, 25, 49, 49, 50, 50, 58, 58, 71, 71, 72, 72, 81, 81, 85, 85, 88, 88, 94, 94, 94, 94, 108, 108, 112, 112, 119, 119, 121, 121, 146, 146, 159, 159, 170, 170, 195, 195, 204, 204, 245, 245, 254, 254, 299, 299, 314, 314, 317, 317, 330, 330, 338, 338, 423, 423, 477, 477, 667, 667, 750, 750, 760, 760, 806, 806, 820, 820, 859, 859], "q = (1, 0, 0) ≡ (0, 1, 0)": [36, 38, 51, 53, 57, 60, 61, 63, 65, 66, 68, 68, 69, 79, 79, 82, 82, 82, 88, 96, 98, 98, 100, 100, 103, 109, 111, 114, 114, 116, 116, 126, 133, 139, 151, 152, 161, 164, 181, 199, 203, 208, 239, 242, 245, 255, 294, 295, 303, 308, 314, 321, 330, 335, 340, 350, 417, 427, 476, 479, 667, 667, 725, 734, 768, 775, 790, 821, 824, 835, 843, 849], "q = (1, 0, 1/2) ≡ (0, 1, 1/2)": [47, 47, 49, 49, 56, 56, 64, 64, 67, 67, 71, 71, 75, 75, 79, 79, 84, 84, 85, 85, 96, 96, 98, 98, 102, 102, 113, 113, 117, 117, 122, 122, 137, 137, 152, 152, 163, 163, 196, 196, 201, 201, 240, 240, 249, 249, 295, 295, 307, 307, 315, 315, 332, 332, 347, 347, 422, 422, 478, 478, 667, 667, 732, 732, 768, 768, 809, 809, 828, 828, 846, 846], "q = (1/2, 1/2, 0)": [53, 53, 56, 56, 62, 62, 63, 63, 66, 66, 70, 70, 75, 75, 80, 80, 83, 83, 90, 90, 95, 95, 98, 98, 111, 111, 115, 115, 126, 126, 135, 135, 158, 158, 164, 164, 210, 210, 214, 214, 219, 219, 236, 236, 243, 243, 250, 250, 313, 313, 321, 321, 337, 337, 339, 339, 452, 452, 458, 458, 720, 720, 728, 728, 759, 759, 775, 775, 838, 838, 840, 840], "q = (1/2, 1/2, 1/2)": [54, 54, 55, 55, 59, 59, 65, 65, 66, 66, 71, 71, 74, 74, 81, 81, 85, 85, 89, 89, 94, 94, 97, 97, 113, 113, 113, 113, 129, 129, 130, 130, 159, 159, 163, 163, 212, 212, 213, 213, 224, 224, 230, 230, 246, 246, 246, 246, 319, 319, 323, 323, 334, 334, 335, 335, 454, 454, 455, 455, 720, 720, 727, 727, 761, 761, 773, 773, 839, 839, 839, 839]}, "dispersion_cm-1": {"(ζ, 0, 0)": {"ζ = 0": [0, 0, 0, 40, 44, 47, 49, 50, 56, 60, 68, 71, 75, 80, 81, 84, 85, 85, 89, 91, 92, 93, 99, 100, 100, 106, 112, 114, 115, 123, 130, 137, 141, 145, 145, 154, 167, 167, 182, 201, 206, 208, 243, 244, 248, 263, 299, 300, 309, 319, 324, 326, 328, 330, 334, 339, 422, 424, 476, 478, 667, 725, 750, 753, 755, 767, 789, 800, 815, 823, 844, 858], "ζ = 1/2*": [47, 51, 54, 59, 59, 60, 61, 65, 68, 71, 72, 73, 75, 78, 79, 82, 86, 88, 88, 91, 91, 94, 96, 104, 104, 111, 113, 118, 125, 129, 134, 135, 155, 159, 162, 164, 207, 211, 212, 214, 217, 223, 236, 236, 243, 244, 250, 251, 314, 315, 320, 329, 330, 330, 337, 345, 446, 454, 459, 462, 715, 718, 731, 742, 759, 761, 761, 777, 836, 837, 840, 842], "ζ = 1": [36, 38, 51, 53, 57, 60, 61, 63, 65, 66, 68, 68, 69, 79, 79, 82, 82, 82, 88, 96, 98, 98, 100, 100, 103, 109, 111, 114, 114, 116, 116, 126, 133, 139, 151, 152, 161, 164, 181, 199, 203, 208, 239, 242, 245, 255, 294, 295, 303, 308, 314, 321, 330, 335, 340, 350, 417, 427, 476, 479, 667, 667, 725, 734, 768, 775, 790, 821, 824, 835, 843, 849]}, "(0, ζ, 0)": {"ζ = 0": [0, 0, 0, 40, 44, 47, 49, 50, 56, 60, 68, 73, 75, 77, 82, 84, 85, 85, 89, 91, 92, 93, 99, 100, 102, 106, 109, 112, 116, 123, 130, 133, 137, 141, 145, 154, 167, 182, 189, 201, 206, 208, 243, 244, 248, 265, 299, 300, 308, 309, 319, 324, 326, 328, 334, 339, 422, 427, 476, 478, 667, 667, 725, 750, 753, 755, 800, 815, 823, 844, 849, 858], "ζ = 1/2*": [22, 23, 46, 51, 54, 55, 58, 58, 60, 63, 63, 69, 71, 73, 82, 82, 82, 85, 88, 88, 90, 94, 99, 100, 105, 106, 110, 113, 115, 122, 125, 131, 131, 140, 149, 154, 166, 177, 181, 200, 205, 207, 239, 245, 248, 257, 297, 298, 306, 308, 319, 320, 328, 334, 336, 345, 419, 427, 476, 478, 666, 669, 725, 742, 761, 764, 795, 815, 826, 842, 844, 853], "ζ = 1": [36, 38, 51, 53, 57, 60, 61, 63, 65, 66, 68, 68, 69, 79, 79, 82, 82, 82, 88, 96, 98, 98, 100, 100, 103, 109, 111, 114, 114, 116, 116, 126, 133, 139, 151, 152, 161, 164, 181, 199, 203, 208, 239, 242, 245, 255, 294, 295, 303, 308, 314, 321, 330, 335, 340, 350, 417, 427, 476, 479, 667, 667, 725, 734, 768, 775, 790, 821, 824, 835, 843, 849]}, "(0, 0, ζ)": {"ζ = 0": [0, 0, 0, 40, 46, 47, 49, 50, 56, 60, 68, 71, 77, 79, 81, 84, 85, 85, 89, 91, 92, 93, 99, 100, 100, 106, 109, 112, 114, 116, 123, 130, 137, 144, 154, 167, 167, 177, 182, 201, 206, 208, 243, 244, 248, 263, 299, 300, 308, 309, 319, 324, 326, 334, 337, 339, 422, 424, 476, 478, 667, 667, 750, 750, 753, 767, 800, 815, 815, 823, 858, 860], "ζ = 1/4*": [11, 13, 25, 35, 36, 49, 50, 56, 56, 64, 69, 69, 75, 75, 79, 83, 84, 87, 88, 89, 92, 94, 96, 97, 103, 110, 111, 112, 114, 117, 122, 127, 142, 145, 154, 166, 168, 174, 186, 202, 203, 207, 244, 247, 248, 260, 299, 300, 309, 311, 318, 322, 328, 333, 337, 338, 422, 424, 476, 478, 667, 667, 750, 750, 755, 765, 802, 811, 818, 822, 858, 860], "ζ = 1/2": [23, 23, 25, 25, 49, 49, 50, 50, 58, 58, 71, 71, 72, 72, 81, 81, 85, 85, 88, 88, 94, 94, 94, 94, 108, 108, 112, 112, 119, 119, 121, 121, 146, 146, 159, 159, 170, 170, 195, 195, 204, 204, 245, 245, 254, 254, 299, 299, 314, 314, 317, 317, 330, 330, 338, 338, 423, 423, 477, 477, 667, 667, 750, 750, 760, 760, 806, 806, 820, 820, 859, 859]}}, "density_of_states": {"bin_width_cm-1": 50, "percent_of_modes": [3, 29, 14, 7, 11, 3, 11, 0, 3, 3, 0, 0, 0, 1, 4, 5, 6, 0]}, "mean_frequency_cm-1": 274, "mean_frequency_by_element_cm-1": {"Rb": 82, "Ti": 379, "O": 367}, "debye_temperature_of_the_mean_frequency_K": 526, "widest_gap_cm-1": 187, "branch_groups": [{"branches": 56, "range_cm-1": [0, 350], "kinetic_energy_percent": {"O": 45, "Rb": 43, "Ti": 12}}, {"branches": 4, "range_cm-1": [417, 479], "kinetic_energy_percent": {"Ti": 63, "O": 37}}, {"branches": 12, "range_cm-1": [666, 860], "kinetic_energy_percent": {"O": 76, "Ti": 24}}], "zero_point_energy_meV_per_atom": 51.0, "vibrational_free_energy_meV_per_atom": {"50 K": 50, "100 K": 46, "200 K": 28, "298 K": 1, "600 K": -121, "1000 K": -340}, "vibrational_entropy_J_per_K_mol_atoms": {"50 K": 4.5, "100 K": 11.7, "200 K": 22.7, "298 K": 30.5, "600 K": 46.0, "1000 K": 58.3}, "isochoric_heat_capacity_J_per_K_mol_atoms": {"50 K": 7.7, "100 K": 13.2, "200 K": 18.2, "298 K": 20.7, "600 K": 23.5, "1000 K": 24.4}, "isochoric_specific_heat_at_298_K_J_per_g_K": 0.465, "mean_on_site_force_constant_N_per_m": {"Rb": 39, "Ti": 586, "O": 189}, "rms_displacement_along_one_axis_at_298_K_Å": {"Rb": 0.136, "Ti": 0.096, "O": 0.135}, "rms_displacement_along_one_axis_at_0_K_Å": {"Rb": 0.052, "Ti": 0.043, "O": 0.07}, "rms_displacement_by_axis_at_298_K_Å": {"Rb": {"a": 0.139, "b": 0.135, "c": 0.133}, "Ti": {"a": 0.088, "b": 0.106, "c": 0.094}, "O": {"a": 0.138, "b": 0.141, "c": 0.125}}}, "ground_state": {"method": "r²SCAN", "program": "dft", "energy_above_hull_meV_per_atom": 6, "magnetic_order": "none"}, "notes_on_the_results": {"notes": ["The zone's boundary is listed only where a wave doubles the cell. The softest mode there has 64% of its kinetic energy on Rb, 18% on O and 18% on Ti, and moves the atoms mostly along b.", "The remaining notes are on the crystal's structure and ground state.", "The crystal lies 6 meV per atom above another structure of this formula, one built by analogy with a form of K₂TiO₃, in space group Cmcm."]}, "run_times": {"this_property": ["r²SCAN single point (24 atoms, 32 k-points): 30 s on 4 vCPUs (AMD EPYC).", "r²SCAN single point, 96 runs: from 8 s (24 atoms, 32 k-points) to 33 s (48 atoms, 16 k-points) on 16 vCPUs, summing to 33 min.", "r²SCAN DFPT permittivity and Born charges with their ground state (24 atoms, 24 k-points, further k-points of its own for the field's response): 18 s on 16 vCPUs (AMD EPYC).", "phonopy, phonon spectrum and thermal properties from given force constants (24 atoms): 6 s on 4 vCPUs (AMD EPYC).", "phonopy, phonon density of states from given force constants (24 atoms): 3 s on 4 vCPUs (AMD EPYC).", "phonopy, phonon dispersion from given force constants (24 atoms): 2 s on 4 vCPUs (AMD EPYC).", "Together these used 8.8 vCPU-hours."]}}